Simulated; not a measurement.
{"formula": "Y2O2S", "space_group": "P-3m1", "property": "point defect", "of": {"defect": "Gd on Y's site"}, "method": {"name": "HSE06 supercell at one k-point, with the atoms held where r²SCAN left them after a search in PBEsol, and corrected for its size, with the 4f electrons of Gd held in the core, as many as Gd³⁺ has", "program": "VASP 6.6.1, with our DFT code for the band gap and the permittivities, and pydefect 0.10.1 for the correction", "known_error": "This sort of defect wasn't checked systematically, but donors' levels deeper than 0.1 eV were 0.3 eV from measured ones on average, and anion vacancies' 0.5 eV; any level at which the 4f shell of Gd gains or loses an electron is missing, and so is any charge that needs one."}, "notes": ["Charges from +2 to −2 were calculated, in a supercell of 60 atoms whose images lie 10.1 Å apart. There, at one mean-value k-point, away from Γ, VASP relaxed 16 defect structures with PBEsol, and then, with r²SCAN, the best at each charge that the defect held. A relaxation stops, often at its first step in the second functional, once it is predicted to gain under 4 meV more in the first or 8 meV in the second, and that gain is counted. One that runs out of steps may have up to 50 meV left. The size correction (after Kumagai and Oba) uses a static permittivity of 13.1 to 13.6 by axis.", "The 4f electrons of Gd are held in the core, so any band edge, level or trapping that they would bring is left out.", "An electron that might trap itself beside it wasn't sought. Only the nearest neighbours are listed, so longer bonds may be left out.", "The remaining notes are on the crystal's structure and ground state.", "The gap in r²SCAN is typically 20 to 30% too narrow, by our tests."], "caution": "Some of these results are doubtful; see the notes after them.", "values": {"host_band_gap_eV": 4.14, "stable_charges": [0], "transition_levels": []}, "structure": {"cell": {"a": 3.792, "c": 6.6}, "sites": [["Y", "2d", "1/3", "2/3", 0.2831], ["O", "2d", "1/3", "2/3", 0.6292], ["S", "1a", 0, 0, 0]], "relaxed_in": "r²SCAN", "starting_structure": "a calculated one from the Materials Project"}, "ground_state": {"method": "r²SCAN", "program": "our DFT code", "energy_above_hull_meV_per_atom": 0, "magnetic_order": "none"}, "notes_on_the_results": {"notes": ["VASP then ran HSE06 on three of the defect's structures and on the perfect cell, with the atoms held. Those are the states that were stable in r²SCAN or might become so, and the hybrid hasn't tested any other charge. The valence-band top is the perfect cell's highest level, moved by r²SCAN's step from its k-point to the true top, and the gap of 4.1 eV is HSE06's by our DFT code.", "The defect is neutral at every Fermi level, with no level found in the gap. No positive state was found to be stable in the gap. No negative state was found to be stable in the gap (though the crossing (0/−1) lies only 0.02 eV inside the conduction band).", "Counting from the valence-band top, the study from r²SCAN's energies, in the same gap, has no level in the gap.", "At a charge of 0, it has 4 O at 2.29 Å and 3 S at 2.88 Å, where Y had 4 O at 2.27 Å and 3 S at 2.88 Å.", "HSE06 often makes so wide a gap too narrow, by a few tenths of an eV or, in the widest, by over 2 eV, so levels may lie further from one edge or both than is given, and one just inside the true gap may be missed."]}, "run_times": {"this_property": ["Our DFT code, r²SCAN single point (5 atoms, 144 k-points): 5 s on 4 vCPUs (Intel Xeon).", "Our DFT code, HSE06 single point with band energies (5 atoms, 75 k-points, bands at 3 k-points): 10 s on 16 vCPUs (AMD EPYC).", "Our DFT code, r²SCAN single point with band energies (5 atoms, 288 k-points, bands at 4 k-points): 6 s on 4 vCPUs (AMD EPYC).", "Our DFT code, r²SCAN DFPT Γ-point phonons, permittivity and Born charges with their ground state (5 atoms, 144 k-points, further k-points of its own for the field's response): 19 s on 4 vCPUs (AMD EPYC).", "pydefect, finite-size charge corrections, 21 runs: 2 to 5 s each on 4 vCPUs (Intel Xeon), summing to 56 s.", "Its runs, timed or not, include those on the perfect crystal, and the semilocal search for the defect's structures."]}}